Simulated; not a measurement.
{"material": "amorphous Ga₀.₇La₀.₃O₁.₂₉N₀.₁₄ on GaN", "family": "amorphous insulators on GaN and silicon carbide", "design": {"channel": "GaN", "host": "Ga", "guest": "La", "share": 0.3, "nitrogen": 0.1}, "what": "one cell of amorphous Ga₀.₇La₀.₃O₁.₂₉N₀.₁₄", "formula": "Ga33La14N7O60", "method": "Quenched from the melt with the learned potential PET-MAD, which also gave the vibrations, and relaxed with its cell in r²SCAN (our DFT code). The gap with vibrations is from one snapshot, so its difference from the gap at rest is noisy. A gap is at Γ. It passes over one filled level for every 20 anions, and up to as many empty ones that are spread over fewer than ten atoms. The optical permittivity is from r²SCAN in VASP.", "check_against_measurements": {"summary": "Barriers for holes were compared with 18 photoemission values from three groups, mostly of simple oxides on GaN. A change of insulator within one group's values was 0.63 eV off, against 1.03 eV for predicting no change, but among the metal oxides alone it was hardly better than predicting no change. Barriers for electrons failed the same check (1.6 eV off, no better than no change), and oxynitrides, the interface's own dipole and the other properties are unchecked.", "properties": {"barrier for holes": {"bar": "missed, with an error in a change of 0.63 eV, where 0.5 was allowed and predicting no change gives 1.03", "least_change_taken_as_resolved": "0.65 eV"}}, "failed": {"barrier for electrons": "an error in a change of 1.63 eV, against a bar of 0.50 and 1.60 for predicting no change"}}, "known_limit": "Against 12 measured cases on GaN and SiC, ten of this method's conduction edges were within about 0.8 eV, as often high as low. MgO's was about 3 eV too low, and that of an oxide of Al and Ti 1.5 eV too high. So a change in the barrier for electrons between insulators was no better than predicting none.", "caveats": ["By our own rule, a cell is partly crystallised if its cations' strongest Bragg peak is over half a perfect crystal's. Glassy ones have 0.15 to 0.4 of it, and some lie between.", "The hybrid's gaps of these glasses can miss those of real films by about 2 eV either way. Silica's is 9.9 eV against a measured 8.9 (Afanas'ev and Stesmans, 2000), and MgO's barriers on GaN are 2.3 eV for holes and 0.1 for electrons, against a measured 1.2 and 2.8 (Supardan and colleagues, 2019)."], "quench_ps": 14.7, "partly_crystallised": false, "density_g_cm3": 5.234, "optical_permittivity_zz": 3.7, "gap_ev": {"r2scan": 3.117, "hse06": 4.153, "dielectric_dependent_pbe0": 5.072, "dielectric_dependent_pbe0_with_vibrations": 4.804}, "cations": {"Ga": {"anions_around": 4.061, "median_bond_angstrom": 1.871}, "La": {"anions_around": 7.429, "median_bond_angstrom": 2.54}}, "largest_force_left_ev_angstrom": 0.023, "structure_from_learned_potential": {"lattice_angstrom": [[11.877, 0.0, 0.0], [0.0, 11.877, 0.0], [0.0, 0.0, 11.877]], "sites_fractional": [["O", 0.1043, 0.0058, 0.9261], ["O", 0.1719, 0.943, 0.4512], ["La", 0.8333, 0.3024, 0.6247], ["Ga", 0.0518, 0.8524, 0.4081], ["Ga", 0.1207, 0.6358, 0.0513], ["O", 0.1112, 0.7708, 0.2748], ["O", 0.5143, 0.8894, 0.1088], ["Ga", 0.9775, 0.0446, 0.0173], ["Ga", 0.3386, 0.6214, 0.5412], ["O", 0.2746, 0.3851, 0.7822], ["Ga", 0.95, 0.7089, 0.2641], ["N", 0.2603, 0.9461, 0.185], ["O", 0.8838, 0.7319, 0.9388], ["Ga", 0.3954, 0.3795, 0.4613], ["Ga", 0.8374, 0.4533, 0.3673], ["Ga", 0.9439, 0.4791, 0.1242], ["La", 0.1609, 0.547, 0.3322], ["N", 0.0216, 0.9859, 0.162], ["Ga", 0.8858, 0.9425, 0.2329], ["O", 0.6591, 0.3749, 0.0314], ["O", 0.7658, 0.3027, 0.3589], ["O", 0.6534, 0.3703, 0.5659], ["Ga", 0.6212, 0.5031, 0.4993], ["Ga", 0.7824, 0.8369, 0.9962], ["O", 0.9061, 0.4687, 0.9672], ["O", 0.379, 0.0859, 0.0077], ["O", 0.3496, 0.5916, 0.7035], ["Ga", 0.4961, 0.1181, 0.4023], ["O", 0.3165, 0.6654, 0.3793], ["Ga", 0.3057, 0.2426, 0.7171], ["O", 0.7852, 0.8448, 0.1515], ["O", 0.2534, 0.6054, 0.1323], ["La", 0.631, 0.9035, 0.2759], ["O", 0.4017, 0.3099, 0.5988], ["O", 0.782, 0.3034, 0.82], ["La", 0.1293, 0.5061, 0.7092], ["Ga", 0.5593, 0.0922, 0.7759], ["N", 0.4656, 0.5297, 0.4727], ["O", 0.4103, 0.5516, 0.9371], ["O", 0.2083, 0.1461, 0.3392], ["O", 0.6465, 0.1218, 0.9028], ["O", 0.6889, 0.5989, 0.6052], ["O", 0.6416, 0.0725, 0.4263], ["Ga", 0.7597, 0.408, 0.9265], ["La", 0.0546, 0.1261, 0.73], ["O", 0.4408, 0.1938, 0.7826], ["O", 0.632, 0.1722, 0.6606], ["O", 0.9309, 0.1809, 0.9608], ["N", 0.5436, 0.4233, 0.7766], ["La", 0.0964, 0.3288, 0.9578], ["La", 0.3176, 0.2781, 0.213], ["Ga", 0.7979, 0.1538, 0.872], ["La", 0.3397, 0.8571, 0.3548], ["O", 0.2821, 0.4018, 0.3581], ["La", 0.5021, 0.2718, 0.9653], ["O", 0.7352, 0.547, 0.8532], ["O", 0.4041, 0.7899, 0.8857], ["O", 0.1515, 0.5336, 0.9368], ["O", 0.4865, 0.5295, 0.1965], ["Ga", 0.1546, 0.0688, 0.2144], ["Ga", 0.2923, 0.5021, 0.0206], ["O", 0.4623, 0.0242, 0.279], ["Ga", 0.7767, 0.1534, 0.3782], ["O", 0.8552, 0.0967, 0.7382], ["O", 0.9558, 0.5858, 0.3577], ["O", 0.088, 0.9391, 0.6817], ["O", 0.8263, 0.4494, 0.2091], ["O", 0.0814, 0.4158, 0.143], ["N", 0.333, 0.7977, 0.6026], ["O", 0.867, 0.9583, 0.9456], ["La", 0.6286, 0.3821, 0.2248], ["O", 0.1666, 0.169, 0.0927], ["Ga", 0.6426, 0.7539, 0.6075], ["Ga", 0.2371, 0.086, 0.4803], ["Ga", 0.4592, 0.6049, 0.3268], ["Ga", 0.4043, 0.9922, 0.1276], ["O", 0.9848, 0.6337, 0.1314], ["O", 0.1258, 0.7834, 0.012], ["Ga", 0.1718, 0.8271, 0.6181], ["La", 0.0267, 0.834, 0.8429], ["O", 0.7865, 0.0563, 0.2578], ["Ga", 0.5483, 0.3075, 0.664], ["O", 0.5656, 0.7061, 0.7366], ["Ga", 0.2313, 0.093, 0.966], ["O", 0.7002, 0.5349, 0.3732], ["O", 0.2014, 0.5435, 0.5334], ["O", 0.0302, 0.3297, 0.7398], ["Ga", 0.5472, 0.8319, 0.835], ["La", 0.4856, 0.7, 0.0662], ["O", 0.3011, 0.3518, 0.0292], ["Ga", 0.8797, 0.5977, 0.8699], ["O", 0.1738, 0.7325, 0.7554], ["N", 0.5447, 0.9452, 0.7243], ["La", 0.8925, 0.6534, 0.548], ["O", 0.4956, 0.2575, 0.1502], ["O", 0.5035, 0.7475, 0.2778], ["O", 0.4689, 0.2663, 0.3772], ["O", 0.6423, 0.7906, 0.9488], ["Ga", 0.3991, 0.4775, 0.7967], ["O", 0.9567, 0.615, 0.7388], ["O", 0.8612, 0.1332, 0.5072], ["O", 0.7843, 0.8117, 0.6178], ["Ga", 0.6228, 0.5569, 0.7487], ["Ga", 0.1344, 0.8621, 0.1421], ["Ga", 0.451, 0.91, 0.5986], ["O", 0.0704, 0.7515, 0.5248], ["O", 0.2095, 0.1855, 0.8438], ["O", 0.3931, 0.0296, 0.4969], ["La", 0.7443, 0.0072, 0.6011], ["O", 0.2133, 0.165, 0.6082], ["N", 0.9028, 0.8362, 0.353], ["O", 0.5632, 0.8412, 0.5054], ["O", 0.893, 0.4528, 0.5156], ["Ga", 0.3306, 0.7357, 0.7622]]}, "structure_after_r2scan": {"lattice_angstrom": [[11.825, -0.114, -0.427], [-0.114, 12.066, 0.062], [-0.427, 0.062, 11.81]], "sites_fractional": [["O", 0.099, 0.0064, 0.9191], ["O", 0.1715, 0.9449, 0.4505], ["La", 0.8348, 0.3068, 0.6297], ["Ga", 0.0592, 0.8432, 0.4075], ["Ga", 0.12, 0.63, 0.0486], ["O", 0.1167, 0.7625, 0.2797], ["O", 0.5094, 0.8912, 0.1073], ["Ga", 0.9764, 0.0365, 0.0104], ["Ga", 0.3392, 0.5791, 0.5291], ["O", 0.2681, 0.3895, 0.7622], ["Ga", 0.957, 0.6995, 0.264], ["N", 0.2613, 0.9425, 0.195], ["O", 0.8889, 0.7251, 0.9471], ["Ga", 0.4028, 0.3665, 0.4494], ["Ga", 0.8554, 0.4517, 0.3803], ["Ga", 0.9426, 0.4686, 0.1251], ["La", 0.1598, 0.5303, 0.3155], ["N", 0.0222, 0.9763, 0.159], ["Ga", 0.8902, 0.9386, 0.2343], ["O", 0.6554, 0.3885, 0.0323], ["O", 0.7833, 0.3027, 0.3845], ["O", 0.6562, 0.3785, 0.577], ["Ga", 0.6283, 0.5034, 0.4969], ["Ga", 0.7885, 0.83, 0.995], ["O", 0.9, 0.4674, 0.9681], ["O", 0.3725, 0.0912, 0.0193], ["O", 0.3547, 0.6005, 0.6856], ["Ga", 0.5056, 0.1165, 0.4064], ["O", 0.3188, 0.6572, 0.3871], ["Ga", 0.3, 0.2458, 0.7106], ["O", 0.778, 0.8572, 0.1465], ["O", 0.2584, 0.5961, 0.1292], ["La", 0.6333, 0.9099, 0.2719], ["O", 0.3994, 0.3077, 0.5926], ["O", 0.7755, 0.3137, 0.8217], ["La", 0.1063, 0.499, 0.6877], ["Ga", 0.557, 0.1011, 0.7821], ["N", 0.4714, 0.5152, 0.461], ["O", 0.3989, 0.5542, 0.9282], ["O", 0.2111, 0.1465, 0.3342], ["O", 0.6464, 0.1375, 0.9123], ["O", 0.6786, 0.6116, 0.6008], ["O", 0.6547, 0.0764, 0.432], ["Ga", 0.7453, 0.4177, 0.9218], ["La", 0.0477, 0.1172, 0.7121], ["O", 0.4319, 0.1912, 0.7863], ["O", 0.6209, 0.1782, 0.6631], ["O", 0.9264, 0.1777, 0.9764], ["N", 0.5369, 0.4326, 0.7725], ["La", 0.0834, 0.3235, 0.9537], ["La", 0.3227, 0.2659, 0.2031], ["Ga", 0.7946, 0.1696, 0.8787], ["La", 0.3488, 0.85, 0.3759], ["O", 0.291, 0.3949, 0.3375], ["La", 0.4975, 0.2765, 0.9656], ["O", 0.7319, 0.5545, 0.8476], ["O", 0.4101, 0.7885, 0.8811], ["O", 0.1393, 0.528, 0.9342], ["O", 0.4997, 0.5374, 0.1944], ["Ga", 0.1556, 0.0629, 0.2119], ["Ga", 0.2875, 0.499, 0.0122], ["O", 0.4699, 0.0236, 0.2821], ["Ga", 0.7956, 0.1522, 0.3912], ["O", 0.8511, 0.1117, 0.7504], ["O", 0.9621, 0.5804, 0.3626], ["O", 0.0638, 0.9335, 0.6787], ["O", 0.836, 0.4372, 0.2189], ["O", 0.0814, 0.4068, 0.1457], ["N", 0.3248, 0.8328, 0.6158], ["O", 0.8698, 0.9446, 0.9335], ["La", 0.6361, 0.389, 0.2274], ["O", 0.1633, 0.1636, 0.0882], ["Ga", 0.6306, 0.7624, 0.6004], ["Ga", 0.2402, 0.0862, 0.4762], ["Ga", 0.4572, 0.6049, 0.3218], ["Ga", 0.3982, 0.987, 0.1331], ["O", 0.9954, 0.6185, 0.139], ["O", 0.1297, 0.7773, 0.0183], ["Ga", 0.1667, 0.8376, 0.6255], ["La", 0.0281, 0.8249, 0.8432], ["O", 0.8025, 0.0528, 0.2758], ["Ga", 0.5478, 0.3152, 0.6656], ["O", 0.5649, 0.7162, 0.732], ["Ga", 0.2258, 0.0973, 0.9607], ["O", 0.7191, 0.5328, 0.383], ["O", 0.1995, 0.5102, 0.5189], ["O", 0.0195, 0.333, 0.7428], ["Ga", 0.5511, 0.8342, 0.8366], ["La", 0.483, 0.7026, 0.0626], ["O", 0.2982, 0.3507, 0.0224], ["Ga", 0.8806, 0.5973, 0.8693], ["O", 0.1761, 0.7348, 0.7573], ["N", 0.5566, 0.9546, 0.7346], ["La", 0.884, 0.6667, 0.54], ["O", 0.5044, 0.2631, 0.1507], ["O", 0.5005, 0.7493, 0.2841], ["O", 0.4806, 0.2613, 0.3752], ["O", 0.6435, 0.7824, 0.9543], ["Ga", 0.3915, 0.4831, 0.7872], ["O", 0.951, 0.6252, 0.7395], ["O", 0.8783, 0.1316, 0.5288], ["O", 0.7737, 0.8215, 0.601], ["Ga", 0.6139, 0.5668, 0.741], ["Ga", 0.1349, 0.8554, 0.149], ["Ga", 0.4471, 0.9305, 0.612], ["O", 0.0725, 0.7475, 0.5302], ["O", 0.201, 0.1899, 0.8369], ["O", 0.3981, 0.0432, 0.4993], ["La", 0.7398, 0.0142, 0.6149], ["O", 0.2087, 0.1604, 0.6029], ["N", 0.9079, 0.823, 0.3462], ["O", 0.54, 0.8539, 0.5076], ["O", 0.9119, 0.4636, 0.5373], ["Ga", 0.3327, 0.7403, 0.7507]]}, "run_times": ["r²SCAN and HSE06 on the channel's crystal in our DFT code (4 atoms): 11 s on 16 vCPUs (Intel Xeon).", "melt, quench and vibrations of the glass with PET-MAD, 6 runs (114 atoms): 2,826 to 3,160 s each on 4 vCPUs (AMD EPYC).", "r²SCAN relaxation of the glass in our DFT code, 6 runs (114 atoms): 248 to 647 s each on 16 vCPUs (AMD EPYC, Intel Xeon).", "levels of the glass in our DFT code, once with HSE06 and twice with dielectric-dependent PBE0, 6 runs (114 atoms): 462 to 918 s each on 16 vCPUs (AMD EPYC, Intel Xeon).", "melt and quench of the insulator on the channel with PET-MAD, 10 runs (298 atoms): 1,394 to 3,611 s each on 16 vCPUs (AMD EPYC).", "r²SCAN relaxation of the stack in our DFT code, 10 runs (388 atoms): 368 to 933 s each on 16 vCPUs (AMD EPYC, Intel Xeon)."]}